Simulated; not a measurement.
{"formula": "Zr3Cu2Au", "space_group": "P4mm", "property": "altermagnetism and spin splitting", "method": {"name": "r²SCAN", "program": "dft", "known_error": "Its classing of a given order agreed with a second analysis for all 137 antiferromagnets in our tests, so it is as sure as the calculated order and structure."}, "notes": ["The values leave out spin–orbit coupling.", "The remaining notes are on the crystal's structure and ground state.", "r²SCAN can give a metal moments that are too large, or that the real one lacks, and can choose the wrong order."], "caution": "The crystal's structure or ground state is in some doubt; see the notes after the results.", "values": {"is_altermagnet": false, "largest_spin_moment_within_a_sphere_μB": 0.24}, "structure": {"cell": {"a": 3.349, "c": 9.777}, "sites": [["Zr", "1a", 0, 0, 0], ["Zr", "1a", 0, 0, 0.3312], ["Zr", "1b", 0.5, 0.5, 0.5383], ["Cu", "1a", 0, 0, 0.6945], ["Cu", "1b", 0.5, 0.5, 0.1678], ["Au", "1b", 0.5, 0.5, 0.8356]], "relaxed_in": "r²SCAN", "starting_structure": "a calculated one from the Open Quantum Materials Database"}, "ground_state": {"method": "r²SCAN", "program": "dft", "energy_above_hull_meV_per_atom": 71, "magnetic_order": "antiferromagnetic", "kind_of_order_is_decided_in_this_method": false}, "notes_on_the_results": {"notes": ["In the calculated order, spins are parallel out to 9.47 Å, and opposed in all of the Zr1–Zr1 pairs at 9.78 Å and in none at 10.05 Å. An element's sites are numbered as they come in the structure. The real crystal's pattern can be another.", "It isn't an altermagnet, since a translation takes one spin's atoms to the other's, which makes the two spins' bands the same at every k-point. None of the orders that were searched is one.", "The remaining notes are on the crystal's structure and ground state.", "The magnetic order is undecided, since the lowest states are too close to rank with confidence."]}}